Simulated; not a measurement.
{"formula": "Rb3CuO3", "space_group": "P-1", "property": "refractive index and optical absorption", "method": {"name": "r²SCAN by independent particles, moved to HSE06's gap, without excitons, local fields, phonons or spin–orbit coupling", "program": "dft"}, "notes": ["The onsets share the error of HSE06's gap. In our one test on a compound with trivalent Cu, Ag or Au, the mixed-valent AgO, HSE06's gap was a few tenths of an eV narrower than the measured one, though it often overstates other metals' gaps between d levels.", "The remaining notes are on the crystal's structure and ground state.", "In our tests on oxides and fluorides of Cu or Ag that is beyond divalent, the gap in r²SCAN was typically 45 to 65% narrower than HSE06's, which may itself be too wide."], "caution": "Some of these results are doubtful; see the notes after them.", "structure": {"cell": {"a": 6.278, "b": 7.048, "c": 6.899, "alpha": 78.09, "beta": 65.05, "gamma": 86.08}, "sites": [["Rb", "2i", 0.19, 0.0598, 0.099], ["Rb", "2i", 0.2073, 0.652, 0.4683], ["Rb", "2i", 0.259, 0.5871, 0.9532], ["Cu", "2i", 0.3414, 0.1576, 0.5113], ["O", "2i", 0.1363, 0.2755, 0.7323], ["O", "2i", 0.2795, 0.3235, 0.3], ["O", "2i", 0.4351, 0.9713, 0.6954]], "relaxed_in": "r²SCAN", "starting_structure": "a guess, made by putting other elements into another crystal's structure, and relaxing or resizing it with learned potentials"}, "values": {"refractive_index_at_long_wavelengths": 1.94, "electronic_permittivity": 3.76, "refractive_index_at_589_nm": 2.1, "refractive_index_at_589_nm_by_polarisation": {"at 39° from a": 1.73, "nearly perpendicular to the ab plane": 2.07, "at 42° from b": 2.45}, "birefringence_at_long_wavelengths": 0.434, "birefringence_at_589_nm": 0.711, "abbe_number": null, "onset_of_direct_absorption_at_1_per_μm_eV": 2.67, "onset_above_band_gap_eV": 0.0, "onset_of_direct_absorption_at_10_per_μm_eV": 2.7, "direct_absorption_at_589_nm_per_μm": 0, "efficiency_of_an_ideal_solar_cell_0.5_μm_thick_by_direct_absorption_percent": 9.4}, "ground_state": {"method": "r²SCAN", "program": "dft", "energy_above_hull_meV_per_atom": 0, "magnetic_order": "none"}, "notes_on_the_results": {"notes": ["The shift to HSE06's gap, of 1.19 eV, is probably set by d or f levels. It would then be false for the other transitions, and this spectrum far from the real one.", "Every transition is moved up by 1.19 eV, which makes the least direct gap 2.67 eV, as in HSE06. That is also its band gap.", "The transition across r²SCAN's least direct gap, at Γ, is weak: its Kane energy 2|p|²/m is 0.14 eV, as a mean over polarisations. The first transition at that point whose mean Kane energy is 1 eV or more lies 1.84 eV higher. But absorption is strong just above that gap, so the transition across the least direct gap doesn't describe the edge.", "Some polarisation reaches 1 per μm at 2.67 eV, and at 2.96 eV all of them do, a spread of 0.30 eV. The first polarisation lies at 44° from b and the last at 34° from a, 83° apart.", "Up to 10 eV, the mean ε₂, smoothed by 0.1 eV, has 7 peaks, of which the lowest in energy and the most prominent are 3.6 at 2.8 eV, 5.3 at 4.4 eV, 6.4 at 5.0 eV and 2.7 at 7.6 eV.", "The mean index rises by 0.3152 from 656 to 486 nm, for an Abbe number of 3.5, which doesn't count, since the crystal absorbs at or near those wavelengths.", "Sunlight (AM1.5G) offers 4.3 mA/cm² above the band gap of 2.67 eV, of which a film 500 nm thick on a mirror, with no reflection at its front, absorbs 4.3. With only the radiative loss of a perfect absorber with that gap, a film's efficiency would be 9.4%.", "If this gap lies between the filled and the empty d levels of Cu, HSE06 may overstate it, since in pyrite it sets such levels over 1 eV farther apart than GW does (Zhang and Jiang, 2021, Front. Chem. 9, 747972). The onsets would then be too high, and the index too low.", "In hindsight, the test on AgO probably shows no error of HSE06's."], "on_the_method": {"known_error": "In our test on pyrite, in which so large a shift was set by d levels, this method put the edge of absorption over 1 eV too high."}}, "run_times": {"this_property": ["HSE06 single point (14 atoms, 64 k-points): 26 s on 32 vCPUs (Intel Xeon).", "r²SCAN single point with independent-particle optics (14 atoms, 64 k-points, 117 bands, k·p interpolation between the k-points): 1.8 min on 4 vCPUs (Intel Xeon).", "r²SCAN single point with independent-particle optics (14 atoms, 64 k-points, 1 k-point for the optics, 20 empty bands): 24 s on 4 vCPUs (Intel Xeon).", "Together these used 23 vCPU-minutes."]}}